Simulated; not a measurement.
{"formula": "AgIn2Sn", "space_group": "P4/mmm", "property": "optical response and colour of a metal", "method": {"name": "r²SCAN", "program": "dft", "known_error": "In our tests on 21 metals, its reflectance near 633 nm missed the measured one by 4 percentage points in the median, but by 19 to 28 in copper, TiN and AuAl₂, and in an earlier test by 38 in VN."}, "notes": ["The spectrum is that of independent particles, without local fields or spin–orbit coupling. The free electrons' damping isn't calculated, but taken as 0.1 eV. The transitions between bands are smeared by 0.1 eV, and their lifetimes, which would smooth peaks and dips, are left out.", "A reflectance is a flat surface's at normal incidence, and the colour is that of its mirror reflection in daylight. They and ε are means over polarisations. The film is free-standing and has that mean ε, and the sunlight is AM1.5G. The sphere is far smaller than the wavelength, and a value for a range is a mean over photon energy.", "r²SCAN puts the filled d bands of Ag too high, so any transitions from them begin too low, in a true metal by some tenths of an eV.", "The lowest plasmon is taken as the first energy at which ε₁ rises through zero with an ε₂ under 2, or under 5 if that zero is sharp. The strongest peak of energy loss can lie far higher. Over 8 eV ε₁ often grazes zero, so the plasmon can be many eV wide, and another zero could have counted. Its energy hasn't been tested against measurement.", "The remaining notes are on the crystal's structure and ground state.", "r²SCAN puts grey tin, the reference for Sn, about 0.1 eV per atom too far below white tin, the metal (against the real difference in Mehl et al., arXiv:2010.07168). So a metal's formation energy can be about 0.1 eV too high for each Sn atom, as our fit to measured intermetallics also finds, with a wide scatter. That changes its energy above the hull only where elemental Sn is a competing phase."], "structure": {"cell": {"a": 3.241, "c": 8.982}, "sites": [["Ag", "1a", 0, 0, 0], ["In", "2h", 0.5, 0.5, 0.2183], ["Sn", "1b", 0, 0, 0.5]], "relaxed_in": "r²SCAN", "starting_structure": "a calculated one from the Alexandria database"}, "values": {"unscreened_plasma_energy_of_free_electrons_eV": 8.53, "least_unscreened_plasma_energy_over_polarisations_eV": 7.82, "polarisation_of_plasmon_and_onset": "across c", "lowest_plasmon_eV": 11.81, "interband_onset_eV": null, "reflectance_percent": {"450 nm": 87, "550 nm": 88, "633 nm": 89, "650 nm": 89}, "permittivity_at_633_nm": {"ε1": -40, "ε2": 17}, "interband_ε2": {"0.5 eV": 154, "0.75 eV": 79, "1 eV": 62, "1.25 eV": 50, "1.5 eV": 43, "2 eV": 15, "3 eV": 5.4, "5 eV": 1.5}, "plasmonic_quality_−ε1/ε2_at_633_nm": 2.3, "colour_CIELAB": {"L*": 95, "a*": 1, "b*": 1, "C*": 1}, "sunlight_absorbed_by_an_opaque_piece_percent": 12, "daylight_through_a_10_nm_film_percent": 15, "width_of_hyperbolic_range_eV": 0.0, "absorption_of_a_small_sphere_in_water_um2_per_um3": {"400 to 700 nm": 4.7, "700 to 1350 nm": 1.2}, "mean_interband_ε2_from_800_to_2500_nm": 69}, "ground_state": {"method": "r²SCAN", "program": "dft", "energy_above_hull_meV_per_atom": 120, "magnetic_order": "none"}, "notes_on_the_results": {"notes": ["The free electrons' plasma energy is 8.53 eV (8.9 across c and 7.8 along c). The plasmon is given for light polarised across c, where the crystal conducts best. With the transitions between bands, the lowest plasmon lies at 11.81 eV, where that polarisation's ε₁ rises through zero and ε₂, with the free electrons' part, is 0.48.", "For light polarised across c, the ε₂ of the transitions between bands is already over 1 at 0.3 eV, the lowest energy that is looked at, so no onset is given. A clear window, in which it stays under 1 just above the plasmon, is looked for only where the plasmon lies under 5 eV.", "At 633 nm, depending on the polarisation, it reflects 90% across c and 87% along c, a contrast of 3 points.", "The absorption of a small sphere of it in water has no strong, clear peak between 0.5 and 5 eV, but rises to 184 μm² per μm³ by 5 eV. The sphere's plasmon needs ε₁ near −3.5 and a small ε₂."]}, "run_times": {"this_property": ["r²SCAN single point with independent-particle optics (4 atoms, 600 k-points, 300-point k-mesh for the optics, 59 bands, k·p interpolation between the k-points): 44 s on 4 vCPUs (AMD EPYC)."]}}